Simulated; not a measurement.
{"formula": "Sr2ScPt4Zn3", "space_group": "P-4m2", "property": "orbital make-up of the electronic states", "method": {"name": "r²SCAN, with Löwdin's projections of the states", "program": "our DFT code", "known_error": "In our tests on 61 crystals, our DFT code and VASP agreed within 0.05 eV on a centre and 1 point on a share nine times in ten, but another choice of orbitals often changes a share by 10 to 60% of itself, and typically moves a centre by 0.1 eV, or by 0.3 for an early metal's d and 0.7 for a metal's p."}, "notes": ["Our DFT code projects the states on free atoms' orbitals, made orthogonal by Löwdin's method, and our own script averages over energy, so counts and shares are approximate.", "A shell's centre is the mean energy of the middle 80% of its filled states, over all its element's atoms, and its marks are the means around their 10% and 90% points. Its count includes its share of the bonds, so a formally empty shell has one too.", "In our tests against measurement (in arXiv:1505.05245 and arXiv:2007.11150), r²SCAN put the d states of Zn and Cd 1.6 to 3.2 eV too high.", "Energies are from the Fermi level, and states are counted down to −12 eV, or −17 for Sc 3d and Zn 3d. A shell may have gaps between its marks, so its centre is a mean and needn't be a level. Weight in a distant band can pull a mark far out, and the centre too.", "Densities of states are of both spins, and are converged to about 5%, except beside narrow peaks and in dips. Those at the Fermi level are averaged over about 0.1 eV, so beside a steep edge they take in its tail.", "The empty d shell of Sr is projected on for the shares, and not for the counts.", "The d shells of Sr and Sc are wide enough to take in part of the neighbours' states, so their weight in the filled states and at the Fermi level can be too high.", "These states are calculated without spin–orbit coupling, which would split Pt 5d."], "caution": "Some of these results are doubtful; see the notes after them.", "values": {"filled_shells": {"Sc 3d": {"electrons_per_atom": 1.9, "centre_eV": -2.62, "lower_mark_eV": -4.8, "upper_mark_eV": -0.2}, "Pt 5d": {"electrons_per_atom": 9.3, "centre_eV": -3.23, "lower_mark_eV": -4.8, "upper_mark_eV": -1.9}, "Zn 3d": {"electrons_per_atom": 10.0, "centre_eV": -7.24, "lower_mark_eV": -7.4, "upper_mark_eV": -6.7}}, "states_at_the_fermi_level_per_eV_per_atom": 0.51, "mean_states_per_eV_per_atom_in_ranges_from_the_fermi_level": {"−1.5 to 0 eV": 0.35, "−0.3 to 0 eV": 0.45, "0 to 0.3 eV": 0.42, "0 to 1.5 eV": 0.58}, "shares_at_the_fermi_level_percent": {"Sc 3d": 22, "Sr 4d": 18, "Pt 5d": 13, "Zn 3d": 1, "the rest": 46}, "states_at_the_fermi_level_per_eV_per_atom_of_its_element": {"Sr 4d": 0.47, "Sc 3d": 1.13, "Pt 5d": 0.16, "Zn 3d": 0.01}}, "structure": {"cell": {"a": 4.243, "c": 11.19}, "sites": [["Sr", "2g", 0, 0.5, 0.2698], ["Sc", "1a", 0, 0, 0], ["Pt", "1c", 0.5, 0.5, 0.5], ["Pt", "1d", 0, 0, 0.5], ["Pt", "2g", 0, 0.5, 0.8561], ["Zn", "1b", 0.5, 0.5, 0], ["Zn", "2g", 0, 0.5, 0.6258]], "relaxed_in": "r²SCAN", "starting_structure": "a calculated one from the Alexandria database"}, "ground_state": {"method": "r²SCAN", "program": "our DFT code", "energy_above_hull_meV_per_atom": 47, "magnetic_order": "none"}, "notes_on_the_results": {"notes": ["Within 1.5 eV of the Fermi level the density of states, per eV and atom and averaged over about 0.1 eV, is highest (0.84) at +1.45 eV. Within 1.5 eV of the Fermi level it is lowest (0.26) at −0.75 eV.", "The rest of the states lies in shells that aren't named, such as most elements' outer s, or in no orbital, as between the atoms. At the Fermi level it is so large that the named shells are a poor description. Most metals' empty p shells aren't projected on, so their neighbours' counts and shares take in part of that weight."]}, "run_times": {"this_property": ["Our DFT code, r²SCAN single point with density of states, 2 runs (10 atoms, 324 k-points, 1,536-point k-mesh for the density of states): 36 to 43 s each on 16 vCPUs (AMD EPYC).", "Of these, the runs added for the analysis of the shells (methods run: r²SCAN) used 11 vCPU-minutes.", "Of these, the runs added for the analysis of the Fermi level (methods run: r²SCAN) used 9.6 vCPU-minutes.", "A calculation may also rest on runs that weren't added for it."]}}